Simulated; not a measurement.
{"material": "Si₀.₃₄₃₇₅Ge₀.₆₅₆₂₅/Si on Si₀.₅Ge₀.₅(001)", "family": "junctions of silicon, germanium and tin", "design": {"substrate": "Si0.5Ge0.5", "face": "001", "first": "Si0.34375Ge0.65625", "second": "Si"}, "junction": "Si₀.₃₄₃₇₅Ge₀.₆₅₆₂₅/Si on Si₀.₅Ge₀.₅(001)", "substrate": "Si0.5Ge0.5", "face": "001", "method": "VASP. Each layer is strained to the substrate's lattice and relaxed in r²SCAN+rVV10. Its band edges are HSE06's, plus the shift that spin–orbit coupling gives the valence edge in r²SCAN. A superlattice of the two, relaxed in r²SCAN, lines them up. An alloy's conduction edge is the centre of its lowest unfolded valley. Its valence edge comes from the centre of its cell's three top levels, split again by the standard three-band formula, with its parents' calculated splitting under this strain and the cell's own strength of spin–orbit coupling.", "check_against_measurements": {"summary": "Against 19 measured junctions on (001), the barrier for holes missed by 0.10 eV on average, which passed narrowly. Most were measured by only one laboratory each, 17 have pure silicon as one side, and only three differ in tin, by up to 10%. The four barriers for electrons all join silicon to alloys with at most 35% germanium, so those in germanium-rich or tin alloys are unchecked, as are junctions of germanium with its tin alloys, the (110) face and the gaps.", "properties": {"barrier for holes": {"bar": "met", "least_change_taken_as_resolved": "0.2 eV"}, "barrier for electrons": {"bar": "missed, with only four measured junctions against the six needed, though those were 0.05 eV off on average", "least_change_taken_as_resolved": "0.2 eV"}}}, "limits": "The atoms are at rest and the interfaces abrupt. Each layer is taken as coherent and uniform, whether or not it could be grown so. This method's gaps are mostly too small, by up to about 0.3 eV in cubic III–V compounds, 0.5 in cubic II–VI ones and 0.9 in ZnO, so it can close a narrow gap that is really open. Against the centre of the top levels in cells of 256 atoms, in r²SCAN without spin–orbit coupling, an alloy's valence edge was mostly within 0.04 eV, but up to 0.12 too low in alloys of very unlike anions, whose highest, partly localised level lay up to 0.18 above it. The small cell also mixes the valleys, so the conduction edge can lie 0.3 eV above the cell's lowest level, and is then uncertain by about 0.1.", "definition": "A barrier is the step in energy that a carrier meets in passing from the first layer into the second, as the mean of the superlattice's two interfaces. For electrons it is the second layer's conduction edge less the first's, and for holes the first layer's valence edge less the second's.", "barriers_eV": {"HSE06": {"electrons": -0.548, "holes": 0.36}, "HSE06 with spin–orbit coupling": {"electrons": -0.548, "holes": 0.429}}, "alignment_as_calculated": "of type II, with electrons in the second layer and holes in the first, whose edges lie 0.36 eV apart", "first_layer": {"material": "Si0.34375Ge0.65625", "cell": "one special quasirandom structure of 32 atoms", "unstrained_a_by_Vegards_law_A": 5.575, "mean_strain_in_plane_percent": -0.61, "strain_along_growth_axis_percent": 0.22, "mean_tensile_stress_in_plane_GPa": -0.8, "mean_bond_lengths_A": {"Ge–Ge": 2.432, "Si–Ge": 2.395, "Si–Si": 2.357}, "band_gap_eV": {"HSE06": 0.982, "HSE06 with spin–orbit coupling": 0.911}, "HSE06_valleys_above_conduction_edge_eV": {"Δ": [0.0, 0.0, 0.05], "X": [0.13, 0.11, 0.15], "L": [0.28, 0.26, 0.24, 0.27], "Γ": [1.07]}, "splitting_of_top_two_valence_bands_from_its_parents_under_this_strain_eV": 0.051, "small_cells_own_highest_level_above_the_valence_edge_eV": -0.0, "structure_before_relaxing": {"cell_A": [[7.836, 0.0, 0.0], [0.0, 7.836, 0.0], [0.0, 0.0, 11.214]], "symbols": ["Ge", "Ge", "Ge", "Si", "Si", "Ge", "Ge", "Ge", "Ge", "Ge", "Si", "Ge", "Si", "Si", "Si", "Ge", "Ge", "Ge", "Ge", "Ge", "Si", "Si", "Ge", "Ge", "Ge", "Si", "Si", "Ge", "Ge", "Ge", "Si", "Ge"], "positions_A": [[0.0, 0.0, 0.701], [1.959, 0.0, 2.103], [1.959, 1.959, 3.504], [0.0, 1.959, 4.906], [0.0, 0.0, 6.308], [1.959, 0.0, 7.71], [1.959, 1.959, 9.112], [0.0, 1.959, 10.513], [0.0, 3.918, 0.701], [1.959, 3.918, 2.103], [1.959, 5.877, 3.504], [0.0, 5.877, 4.906], [0.0, 3.918, 6.308], [1.959, 3.918, 7.71], [1.959, 5.877, 9.112], [0.0, 5.877, 10.513], [3.918, 0.0, 0.701], [5.877, 0.0, 2.103], [5.877, 1.959, 3.504], [3.918, 1.959, 4.906], [3.918, 0.0, 6.308], [5.877, 0.0, 7.71], [5.877, 1.959, 9.112], [3.918, 1.959, 10.513], [3.918, 3.918, 0.701], [5.877, 3.918, 2.103], [5.877, 5.877, 3.504], [3.918, 5.877, 4.906], [3.918, 3.918, 6.308], [5.877, 3.918, 7.71], [5.877, 5.877, 9.112], [3.918, 5.877, 10.513]]}, "structure_after_relaxing": {"cell_A": [[7.836, 0.0, 0.0], [0.0, 7.836, 0.0], [0.0, 0.0, 11.175]], "symbols": ["Ge", "Ge", "Ge", "Si", "Si", "Ge", "Ge", "Ge", "Ge", "Ge", "Si", "Ge", "Si", "Si", "Si", "Ge", "Ge", "Ge", "Ge", "Ge", "Si", "Si", "Ge", "Ge", "Ge", "Si", "Si", "Ge", "Ge", "Ge", "Si", "Ge"], "positions_A": [[0.004, -0.017, 0.692], [1.952, -0.028, 2.124], [1.929, 1.951, 3.538], [-0.004, 1.961, 4.949], [-0.027, 0.009, 6.28], [1.955, -0.026, 7.649], [1.955, 1.987, 9.047], [-0.005, 1.961, 10.478], [-0.031, 3.937, 0.716], [1.956, 3.945, 2.129], [1.955, 5.883, 3.517], [-0.003, 5.873, 4.895], [0.023, 3.908, 6.285], [1.929, 3.945, 7.67], [1.95, 5.853, 9.04], [-0.004, 5.877, 10.418], [3.914, -0.013, 0.697], [5.884, -0.027, 2.123], [5.908, 1.986, 3.516], [3.923, 1.936, 4.929], [3.946, -0.016, 6.3], [5.882, -0.027, 7.648], [5.88, 1.928, 9.041], [3.921, 1.965, 10.473], [3.949, 3.933, 0.721], [5.881, 3.945, 2.129], [5.882, 5.853, 3.496], [3.923, 5.9, 4.872], [3.892, 3.934, 6.307], [5.907, 3.944, 7.671], [5.884, 5.904, 9.034], [3.921, 5.872, 10.412]]}}, "second_layer": {"material": "Si", "cell": "four atoms", "unstrained_a_by_Vegards_law_A": 5.432, "mean_strain_in_plane_percent": 2.01, "strain_along_growth_axis_percent": -1.54, "mean_tensile_stress_in_plane_GPa": 3.5, "mean_bond_lengths_A": {"Si–Si": 2.372}, "band_gap_eV": {"HSE06": 0.794, "HSE06 with spin–orbit coupling": 0.793}, "HSE06_valleys_above_conduction_edge_eV": {"Δ": [0.33, 0.33, -0.0], "X": [0.47, 0.47, 0.18], "L": [1.13, 1.13, 1.13, 1.13], "Γ": [2.26]}, "r2SCAN_splitting_of_top_two_valence_bands_eV": 0.239, "structure_before_relaxing": {"cell_A": [[3.918, 0.0, 0.0], [0.0, 3.918, 0.0], [0.0, 0.0, 5.332]], "symbols": ["Si", "Si", "Si", "Si"], "positions_A": [[0.0, 0.0, 0.666], [1.959, 0.0, 1.999], [1.959, 1.959, 3.332], [0.0, 1.959, 4.665]]}, "structure_after_relaxing": {"cell_A": [[3.918, 0.0, 0.0], [0.0, 3.918, 0.0], [0.0, 0.0, 5.348]], "symbols": ["Si", "Si", "Si", "Si"], "positions_A": [[-0.0, 0.0, 0.669], [1.959, -0.0, 2.006], [1.959, 1.959, 3.343], [0.0, 1.959, 4.68]]}}, "superlattice_before_relaxing": {"cell_A": [[7.836, 0.0, 0.0], [0.0, 7.836, 0.0], [0.0, 0.0, 32.807]], "symbols": ["Ge", "Ge", "Ge", "Si", "Si", "Ge", "Ge", "Ge", "Ge", "Ge", "Si", "Ge", "Si", "Si", "Si", "Ge", "Ge", "Ge", "Ge", "Ge", "Si", "Si", "Ge", "Ge", "Ge", "Si", "Si", "Ge", "Ge", "Ge", "Si", "Ge", "Ge", "Ge", "Ge", "Si", "Ge", "Ge", "Si", "Ge", "Ge", "Ge", "Ge", "Ge", "Ge", "Si", "Si", "Ge", "Si", "Si", "Si", "Si", "Si", "Si", "Si", "Si", "Si", "Si", "Si", "Si", "Si", "Si", "Si", "Si", "Si", "Si", "Si", "Si", "Si", "Si", "Si", "Si", "Si", "Si", "Si", "Si", "Si", "Si", "Si", "Si", "Si", "Si", "Si", "Si", "Si", "Si", "Si", "Si", "Si", "Si", "Si", "Si", "Si", "Si", "Si", "Si"], "positions_A": [[0.004, 7.819, 0.692], [1.952, 7.808, 2.124], [1.929, 1.951, 3.538], [7.832, 1.961, 4.949], [7.809, 0.009, 6.28], [1.955, 7.81, 7.649], [1.955, 1.987, 9.047], [7.832, 1.961, 10.478], [7.806, 3.937, 0.716], [1.956, 3.945, 2.129], [1.955, 5.883, 3.517], [7.833, 5.873, 4.895], [0.023, 3.908, 6.285], [1.929, 3.945, 7.67], [1.95, 5.853, 9.04], [7.832, 5.877, 10.418], [3.914, 7.823, 0.697], [5.884, 7.809, 2.123], [5.908, 1.986, 3.516], [3.923, 1.936, 4.929], [3.946, 7.82, 6.3], [5.882, 7.809, 7.648], [5.88, 1.928, 9.041], [3.921, 1.965, 10.473], [3.949, 3.933, 0.721], [5.881, 3.945, 2.129], [5.882, 5.853, 3.496], [3.923, 5.9, 4.872], [3.892, 3.934, 6.307], [5.907, 3.944, 7.671], [5.884, 5.904, 9.034], [3.921, 5.872, 10.412], [0.004, 7.819, 11.866], [1.952, 7.808, 13.298], [1.929, 1.951, 14.713], [7.832, 1.961, 16.123], [7.806, 3.937, 11.89], [1.956, 3.945, 13.303], [1.955, 5.883, 14.692], [7.833, 5.873, 16.069], [3.914, 7.823, 11.871], [5.884, 7.809, 13.297], [5.908, 1.986, 14.691], [3.923, 1.936, 16.103], [3.949, 3.933, 11.896], [5.881, 3.945, 13.304], [5.882, 5.853, 14.67], [3.923, 5.9, 16.046], [0.0, 0.0, 17.43], [1.959, 0.0, 18.767], [1.959, 1.959, 20.104], [0.0, 1.959, 21.442], [0.0, 0.0, 22.779], [1.959, 0.0, 24.116], [1.959, 1.959, 25.453], [0.0, 1.959, 26.79], [0.0, 0.0, 28.127], [1.959, 0.0, 29.464], [1.959, 1.959, 30.801], [0.0, 1.959, 32.138], [0.0, 3.918, 17.43], [1.959, 3.918, 18.767], [1.959, 5.877, 20.104], [0.0, 5.877, 21.442], [0.0, 3.918, 22.779], [1.959, 3.918, 24.116], [1.959, 5.877, 25.453], [0.0, 5.877, 26.79], [0.0, 3.918, 28.127], [1.959, 3.918, 29.464], [1.959, 5.877, 30.801], [0.0, 5.877, 32.138], [3.918, 0.0, 17.43], [5.877, 0.0, 18.767], [5.877, 1.959, 20.104], [3.918, 1.959, 21.442], [3.918, 0.0, 22.779], [5.877, 0.0, 24.116], [5.877, 1.959, 25.453], [3.918, 1.959, 26.79], [3.918, 0.0, 28.127], [5.877, 0.0, 29.464], [5.877, 1.959, 30.801], [3.918, 1.959, 32.138], [3.918, 3.918, 17.43], [5.877, 3.918, 18.767], [5.877, 5.877, 20.104], [3.918, 5.877, 21.442], [3.918, 3.918, 22.779], [5.877, 3.918, 24.116], [5.877, 5.877, 25.453], [3.918, 5.877, 26.79], [3.918, 3.918, 28.127], [5.877, 3.918, 29.464], [5.877, 5.877, 30.801], [3.918, 5.877, 32.138]]}, "superlattice_after_relaxing": {"cell_A": [[7.836, 0.0, 0.0], [0.0, 7.836, 0.0], [0.0, 0.0, 32.807]], "symbols": ["Ge", "Ge", "Ge", "Si", "Si", "Ge", "Ge", "Ge", "Ge", "Ge", "Si", "Ge", "Si", "Si", "Si", "Ge", "Ge", "Ge", "Ge", "Ge", "Si", "Si", "Ge", "Ge", "Ge", "Si", "Si", "Ge", "Ge", "Ge", "Si", "Ge", "Ge", "Ge", "Ge", "Si", "Ge", "Ge", "Si", "Ge", "Ge", "Ge", "Ge", "Ge", "Ge", "Si", "Si", "Ge", "Si", "Si", "Si", "Si", "Si", "Si", "Si", "Si", "Si", "Si", "Si", "Si", "Si", "Si", "Si", "Si", "Si", "Si", "Si", "Si", "Si", "Si", "Si", "Si", "Si", "Si", "Si", "Si", "Si", "Si", "Si", "Si", "Si", "Si", "Si", "Si", "Si", "Si", "Si", "Si", "Si", "Si", "Si", "Si", "Si", "Si", "Si", "Si"], "positions_A": [[-0.002, 7.829, 0.671], [1.948, 7.815, 2.116], [1.928, 1.949, 3.543], [7.832, 1.961, 4.952], [7.808, 0.007, 6.276], [1.955, 7.809, 7.644], [1.954, 1.987, 9.041], [7.831, 1.959, 10.475], [7.811, 3.927, 0.707], [1.955, 3.938, 2.134], [1.954, 5.886, 3.508], [7.833, 5.874, 4.888], [0.024, 3.91, 6.281], [1.928, 3.946, 7.665], [1.95, 5.853, 9.034], [7.832, 5.879, 10.412], [3.921, 7.835, 0.692], [5.888, 7.816, 2.124], [5.911, 1.988, 3.52], [3.924, 1.935, 4.928], [3.947, 7.818, 6.296], [5.882, 7.808, 7.643], [5.88, 1.927, 9.034], [3.921, 1.964, 10.467], [3.945, 3.921, 0.718], [5.883, 3.938, 2.124], [5.884, 5.851, 3.486], [3.923, 5.901, 4.863], [3.892, 3.936, 6.302], [5.908, 3.945, 7.666], [5.885, 5.906, 9.028], [3.921, 5.873, 10.404], [0.005, 7.818, 11.867], [1.955, 7.806, 13.303], [1.932, 1.962, 14.704], [7.83, 1.964, 16.102], [7.803, 3.939, 11.883], [1.956, 3.948, 13.291], [1.959, 5.873, 14.692], [7.831, 5.871, 16.064], [3.912, 7.821, 11.866], [5.88, 7.807, 13.292], [5.904, 1.986, 14.679], [3.924, 1.962, 16.104], [3.95, 3.935, 11.887], [5.88, 3.948, 13.298], [5.877, 5.853, 14.669], [3.923, 5.873, 16.064], [-0.006, 0.016, 17.439], [1.954, -0.002, 18.777], [1.959, 1.957, 20.116], [0.001, 1.958, 21.453], [0.0, 0.0, 22.789], [1.96, 0.0, 24.121], [1.959, 1.959, 25.455], [0.001, 1.958, 26.79], [0.002, 0.001, 28.128], [1.96, 0.002, 29.469], [1.961, 1.966, 30.804], [-0.004, 1.967, 32.125], [-0.001, 3.901, 17.45], [1.956, 3.919, 18.787], [1.955, 5.878, 20.118], [0.001, 5.878, 21.456], [0.001, 3.917, 22.787], [1.959, 3.918, 24.121], [1.959, 5.877, 25.455], [0.001, 5.878, 26.791], [0.0, 3.918, 28.124], [1.961, 3.916, 29.457], [1.963, 5.87, 30.795], [-0.004, 5.87, 32.11], [3.924, -0.009, 17.461], [5.882, -0.002, 18.788], [5.878, 1.959, 20.119], [3.918, 1.958, 21.451], [3.918, -0.001, 22.786], [5.877, 0.0, 24.121], [5.877, 1.958, 25.456], [3.917, 1.958, 26.789], [3.916, 0.001, 28.126], [5.876, 0.002, 29.458], [5.876, 1.96, 30.794], [3.923, 1.965, 32.131], [3.919, 3.925, 17.47], [5.88, 3.919, 18.789], [5.881, 5.877, 20.122], [3.917, 5.878, 21.45], [3.918, 3.918, 22.785], [5.877, 3.918, 24.121], [5.877, 5.878, 25.456], [3.917, 5.878, 26.79], [3.918, 3.917, 28.122], [5.876, 3.916, 29.455], [5.874, 5.876, 30.785], [3.923, 5.872, 32.125]]}, "run_times": ["r²SCAN+rVV10 relaxation of a strained layer in VASP, 2 runs (4 to 32 atoms): 91 to 2,986 s each on 16 vCPUs (AMD EPYC).", "r²SCAN and HSE06 levels of a strained layer in VASP, 2 runs (4 to 32 atoms): 33 to 1,868 s each on 16 vCPUs (AMD EPYC).", "r²SCAN levels of a strained layer, without and with spin–orbit coupling, in VASP, 2 runs (4 to 32 atoms): 32 to 534 s each on 16 vCPUs (AMD EPYC).", "r²SCAN relaxation of the superlattice in VASP (96 atoms): 482 s on 60 vCPUs (Intel Xeon)."]}